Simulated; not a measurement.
{"formula": "BaBiBS4", "space_group": "C2/m", "property": "orbital make-up of the electronic states", "method": {"name": "r²SCAN, with Löwdin's projections of the states", "program": "our DFT code", "known_error": "In our tests on 61 crystals, our DFT code and VASP agreed within 0.05 eV on a centre and 1 point on a share nine times in ten, but another choice of orbitals often changes a share by 10 to 60% of itself, and typically moves a centre by 0.1 eV, or by 0.3 for an early metal's d and 0.7 for a metal's p."}, "notes": ["Our DFT code projects the states on free atoms' orbitals, made orthogonal by Löwdin's method, and our own script averages over energy, so counts and shares are approximate.", "A shell's centre is the mean energy of the middle 80% of its filled states, over all its element's atoms, and its marks are the means around their 10% and 90% points. Its count includes its share of the bonds, so a formally empty shell has one too.", "Energies are from the valence-band top, and states are counted down to −17 eV. A shell may have gaps between its marks, so its centre is a mean and needn't be a level. Weight in a distant band can pull a mark far out, and the centre too.", "The shares of the highest filled and the lowest empty state are means over any states that are degenerate with them. Those within 0.3 eV can differ, since a flatter band nearby can outweigh that state.", "The rest of the states lies in shells that aren't named, such as most elements' outer s, or in no orbital, as between the atoms. Most metals' empty p shells aren't projected on, so their neighbours' counts and shares take in part of that weight.", "The empty d shell of Ba is projected on for the shares, and not for the counts.", "The d shell of Ba is wide enough to take in part of the neighbours' states, so its weight in the filled states can be too high.", "These states are calculated without spin–orbit coupling, which would split Ba 5p and Bi 6p.", "The remaining notes are on the crystal's structure and ground state.", "Without spin–orbit coupling, the gap in r²SCAN of a compound of Pb, Bi or Po can be far wider than the real one, as it is in PbTe and Bi₂Te₃.", "With spin–orbit coupling a gap in r²SCAN is usually too narrow, so it needn't be nearer the real one than the gap without."], "structure": {"cell": {"a": 15.172, "b": 6.268, "c": 7.675, "beta": 101.29}, "sites": [["Ba", "4i", 0.1806, 0, 0.1902], ["Bi", "4i", 0.4516, 0, 0.2419], ["B", "4i", 0.1041, 0, 0.6558], ["S", "4i", 0.0348, 0, 0.8199], ["S", "4i", 0.3397, 0, 0.9545], ["S", "8j", 0.1395, 0.2478, 0.5707]], "relaxed_in": "r²SCAN", "starting_structure": "a measured one from the Crystallography Open Database"}, "values": {"filled_shells": {"Ba 5p": {"electrons_per_atom": 6.0, "centre_eV": -12.02, "lower_mark_eV": -12.6, "upper_mark_eV": -11.4}, "Bi 6s": {"electrons_per_atom": 1.9, "centre_eV": -9.82, "lower_mark_eV": -13.4, "upper_mark_eV": -4.4}, "Bi 6p": {"electrons_per_atom": 2.2, "centre_eV": null, "lower_mark_eV": null, "upper_mark_eV": -1.4}, "B 2p": {"electrons_per_atom": 2.3, "centre_eV": null, "lower_mark_eV": null, "upper_mark_eV": -2.1}, "S 3p": {"electrons_per_atom": 4.7, "centre_eV": -1.94, "lower_mark_eV": -5.1, "upper_mark_eV": -0.5}}, "shares_within_0.3_eV_of_the_valence_band_top_percent": {"S 3p": 93, "Bi 6s": 2, "Bi 6p": 2, "Ba 5d": 1, "the rest": 2}, "shares_within_0.3_eV_of_the_conduction_band_bottom_percent": {"Bi 6p": 56, "S 3p": 22, "Ba 5d": 5, "B 2p": 5, "Bi 6s": 1, "the rest": 11}, "shares_of_the_highest_filled_state_percent": {"S 3p": 98, "the rest": 1}, "shares_of_the_lowest_empty_state_percent": {"Bi 6p": 60, "S 3p": 20, "Ba 5d": 6, "B 2p": 4, "the rest": 11}}, "ground_state": {"method": "r²SCAN", "program": "our DFT code", "energy_above_hull_meV_per_atom": 0, "magnetic_order": "none"}, "notes_on_the_results": {"notes": ["Part of Bi 6p lies far down, among the s bands, which pull its lower mark down to −10.5 eV, and can pull its centre too, which comes out at −3.30 eV, so neither is given as a value.", "Part of B 2p lies far down, among the s bands, which pull its lower mark down to −12.8 eV, and can pull its centre too, which comes out at −6.34 eV, so neither is given as a value.", "The highest energy at which Ba 5p holds most of the states is −11.81 eV, with no empty range between that and the next filled states."]}, "run_times": {"this_property": ["Our DFT code, r²SCAN single point with density of states, 2 runs (14 atoms, 100 k-points, 800-point k-mesh for the density of states): 25 to 37 s each on 16 vCPUs (AMD EPYC).", "Of these, the runs added for the analysis of the shells used 6.7 vCPU-minutes.", "Of these, the runs added for the analysis of the band edges used 9.9 vCPU-minutes."]}}